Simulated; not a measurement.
{"property": "adsorption energy", "adsorbate": "N2O", "adsorbate_name": "nitrous oxide", "adsorbate_formula": "N2O", "surface": "bare monoclinic ZrO₂(-111)", "series": ["Adsorption of oxidants on bare monoclinic ZrO₂(-111), changing the oxidant", "Adsorption of N2O on bare oxides, changing the oxide", "Adsorption of N2O on monoclinic ZrO₂(-111), changing how the surface is ended"], "definition": "The energy of the slab with one adsorbate, less those of the relaxed clean slab and the free adsorbate, so that a negative one means binding. It has no zero-point, thermal or spin–orbit term.", "method": "Plane-wave PAW DFT, with a dipole correction and Gaussian smearing of 0.01 eV, extrapolated to none. r²SCAN+rVV10 relaxed the slabs at a cutoff of 570 eV with the Γ point. rev-vdW-DF2, RPBE-D3, HSE06-D3 and ωB97M-V are self-consistent single points on those structures, at 510 eV (570 for ωB97M-V). D3 is the dftd3 library's, with zero damping for RPBE and Becke–Johnson damping for HSE06. The free adsorbate is in a box, at Γ. The DFT code's cutoffs are the middle of a smooth edge, and its single points have its search for lower electronic states. The slab's runs have no spin, and that with the adsorbate was tested for a magnetic state.", "slab": "The slab was cut from the bulk crystal, with 3 trilayers, of which the lowest is held. Its back is bare and relaxed. Its cell has 72 O and 36 Zr, and one adsorbate on one side, which is 0.75 per nm².", "search": "The learned potential PET-MAD with D3 proposed poses from 80 starts and 24 further moves. DFT took a few steps in 10 trials, and went on to relax 5. The search was for the whole molecule, and didn't look for its reactions, whose products may lie much lower. Starts were put in contact, so a barrier may lie between the gas and a structure here.", "known_errors": "Against 25 measured energies of small molecules on bare MgO, TiO₂ and ZnO, r²SCAN+rVV10 passed our check. It missed them by 0.12 eV on average (20% of their mean), always binding too strongly, and changes between like cases by 0.08 eV (23%). The other methods' errors in the energies were 9% in rev-vdW-DF2, 17% in RPBE-D3, 24% in HSE06-D3 and 19% in ωB97M-V. In 76 adsorptions of molecules on silicon and, less often, its oxide and nitride, mostly weak ones, the mean differences from our values corrected to CCSD(T) were 8% (0.05 eV) for r²SCAN+rVV10, 10% for rev-vdW-DF2, 12% for ωB97M-V, 15% for RPBE-D3 and 17% for HSE06-D3. In 70 random cases, two searches that were at least as thorough as this one differed by over 0.05 eV in five (by up to 1.2 eV, or about 50%), and in a sixth only one of them found a minimum with the molecule whole. So a lower structure is missed in a few per cent or more. In 25 cases, 1.3 to 2 times the area moved the energy by 0.02 eV on average (1%), and 0.19 at most. In 27 cases on nine crystalline faces, a slab half as thick again moved it by 0.01 eV on average (1%) and 0.08 at most, but on rutile TiO₂(110) the thickness moved it by up to 0.3 eV (12%).", "adsorption_energy_eV": {"r²SCAN+rVV10": -0.54, "rev-vdW-DF2": -0.41, "RPBE-D3": -0.3, "HSE06-D3": -0.51, "ωB97M-V": -0.61}, "agreement": "The 5 functionals agree on the sign. They span 0.31 eV, or 57% of r²SCAN+rVV10's value.", "log10_of_the_desorption_rate_per_s": {"about": "Only an estimate, which takes the binding energy for the barrier. Its prefactor of 1e16 per second is assumed, and could be off by two or three powers of ten. Each 0.1 eV of error in the energy is about another, and r²SCAN+rVV10 mostly binds too strongly, so the true rate is probably higher, and may lie outside the range. A reaction may come first.", "150 °C": {"r²SCAN+rVV10": 10, "range_over_the_functionals": [9, 12]}, "300 °C": {"r²SCAN+rVV10": 11, "range_over_the_functionals": [11, 13]}}, "in_r²SCAN+rVV10": {"geometry": {"about": "A bond here is a distance within 0.4 Å of the sum of two covalent radii, or 0.3 Å with H.", "binding": "Its O is bonded to 1 Zr of the surface.", "bonds_to_the_surface": {"adsorbate O (which had bonds to 1 N) to surface Zr (which had bonds to 6 O)": {"ang": [2.54], "bond_index_ICOBI": [0.15]}}, "height_of_its_lowest_O_over_the_outermost_O_ang": 1.35, "its_most_changed_bonds_free_and_adsorbed_ang": {"N–O": [[1.179, 1.19]], "N–N": [[1.126, 1.118]]}, "largest_move_in_the_slab_but_for_H_ang": {"O": 0.09}, "shortest_distance_to_its_periodic_images_ang": 10.36}, "parts_of_the_energy_eV": {"straining_the_slab": 0.03, "straining_the_adsorbate": 0.01, "joining_the_two_in_those_shapes": -0.58}, "rVV10's_term_within_the_whole_eV": -0.17, "bader_charges_e": {"net_on_the_adsorbate's_atoms": 0.0, "at_its_closest_bonds_before_and_after": {"adsorbate O (which had bonds to 1 N)": [-0.36, -0.45], "surface Zr (which had bonds to 6 O)": [2.65, 2.67]}}, "dipole_of_the_free_adsorbate_debye": 0.12, "shift_of_the_vacuum_level_on_adsorption_eV": -0.2, "vibrations": {"about": "Harmonic and unscaled. The slab is fixed but for atoms bonded to the adsorbate (unless 6.5 or more times as heavy as their partner), so some modes are partly the slab's. The zero-point change is with all of it fixed. The adsorbed list has only modes with over 12% of their kinetic energy on the adsorbate. Modes against the surface are rough, and those under 100 cm⁻¹ aren't listed.", "free_per_cm": [2343, 1338, 617, 616], "adsorbed_per_cm": [2366, 1309, 597, 581, 180, 112], "change_of_zero_point_energy_on_adsorption_eV": 0.03}, "other_relaxed_structures": [{"binding": "1 of its N is bonded to 1 Zr of the surface.", "closest_bonds": ["adsorbate N (which had bonds to 1 N) to surface Zr (which had bonds to 6 O), 2.60 Å"], "energy_from_the_same_zero_eV": -0.51}, {"binding": "Its O is near enough to the surface's Zr for a long or partial bond.", "closest_bonds": ["adsorbate O (which had bonds to 1 N) to surface Zr (which had bonds to 6 O), 3.08 Å"], "energy_from_the_same_zero_eV": -0.36}], "structure": {"about": "In Å, from the slab's nearest atom, with z along the outward normal.", "cell_ang": [[11.97, 0.0, 0.0], [-4.981, 11.115, 0.0], [0.0, 0.0, 26.0]], "adsorbate": ["N 0.34 2.22 3.62", "N 0.45 1.27 3.05", "O 0.56 0.24 2.46"], "nearest_atoms_of_the_slab": ["Zr 0.00 0.00 0.00", "O -0.62 2.10 0.60", "O 2.03 0.58 -0.10", "O 1.25 -1.76 0.21", "O -1.21 -1.57 0.67", "O 2.12 3.04 1.12", "Zr 0.62 3.97 0.21", "Zr 3.17 -1.23 -0.32", "O -2.04 0.46 -0.81", "Zr 3.24 2.25 -0.32"]}}, "orbital_levels_from_the_vacuum_eV": {"about": "A thin slab's edges differ from a thick crystal's, and may be those of either face. An empty level within 1.2 eV of the vacuum is left out.", "r²SCAN+rVV10": {"clean_slab_over_the_whole_zone": {"highest_filled": -6.85, "lowest_empty": -2.74}, "free_adsorbate": {"highest_filled": -8.64, "lowest_empty": -1.22}, "with_the_adsorbate_on_the_mesh": {"highest_filled": -6.68, "lowest_empty": -2.51, "shares_of_those_on_the_adsorbate": [0.0, 0.01]}}, "HSE06": {"clean_slab_over_the_whole_zone": {"highest_filled": -7.54, "lowest_empty": -2.34}, "free_adsorbate": {"highest_filled": -9.42}, "with_the_adsorbate_on_the_mesh": {"highest_filled": -7.35, "lowest_empty": -2.09, "shares_of_those_on_the_adsorbate": [0.0, 0.0]}}}, "runs_below": "They are those on the slab with its adsorbate, and any that ran out of memory. The references' had like inputs, and are left out with their warnings. The first steps were stopped after six on purpose, which the DFT code can call a failure.", "run_times": ["search for poses with the learned potential PET-MAD-S 1.6.0 and D3 (111 atoms): 1,298 s on 16 vCPUs (AMD EPYC).", "r²SCAN+rVV10 first steps from several poses in the DFT code, 3 runs (111 atoms): 148 to 422 s each on 8 vCPUs (AMD EPYC).", "r²SCAN+rVV10 relaxation, 4 runs (111 atoms): 94 to 205 s each on 8 vCPUs (AMD EPYC, Intel Xeon).", "r²SCAN+rVV10 forces at displaced structures, for vibrations, in the DFT code (111 atoms): 898 s on 8 vCPUs (AMD EPYC).", "r²SCAN+rVV10 single point, 4 runs (111 atoms): 346 to 431 s each on 8 vCPUs (AMD EPYC).", "rev-vdW-DF2 and RPBE single points (111 atoms): 55 s on 8 vCPUs (AMD EPYC).", "HSE06 single point (111 atoms): 12 s on one H200.", "ωB97M-V single point (111 atoms): 32 s on one H200."]}